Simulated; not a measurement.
{"formula": "Dy3Ni7B2", "space_group": "P6_3/mmc", "property": "orbital make-up of the electronic states", "method": {"name": "r²SCAN, with Löwdin's projections of the states", "program": "our DFT code", "known_error": "In our tests on 61 crystals, our DFT code and VASP agreed within 0.05 eV on a centre and 1 point on a share nine times in ten, but another choice of orbitals often changes a share by 10 to 60% of itself, and typically moves a centre by 0.1 eV, or by 0.3 for an early metal's d and 0.7 for a metal's p."}, "notes": ["Our DFT code projects the states on free atoms' orbitals, made orthogonal by Löwdin's method, and our own script averages over energy, so counts and shares are approximate.", "A shell's centre is the mean energy of the middle 80% of its filled states, over all its element's atoms, and its marks are the means around their 10% and 90% points. Its count includes its share of the bonds, so a formally empty shell has one too.", "Energies are from the Fermi level, and states are counted down to −12 eV, or −17 for Dy 5d and B 2p. A shell may have gaps between its marks, so its centre is a mean and needn't be a level. Weight in a distant band can pull a mark far out, and the centre too.", "Densities of states are of both spins, and are converged to about 5%, except beside narrow peaks and in dips. Those at the Fermi level are averaged over about 0.1 eV, so beside a steep edge they take in its tail.", "The rest of the states lies in shells that aren't named, such as most elements' outer s, or in no orbital, as between the atoms. Most metals' empty p shells aren't projected on, so their neighbours' counts and shares take in part of that weight.", "The d shell of Dy is wide enough to take in part of the neighbours' states, so its weight in the filled states and at the Fermi level can be too high.", "The remaining notes are on the crystal's structure and ground state.", "Dy is calculated as trivalent, with its 4f electrons held in the core, so their moment and levels are left out. Its PAW file is pslibrary's, regenerated with an added f projector that was set by agreement with VASP."], "structure": {"cell": {"a": 5.037, "c": 14.151}, "sites": [["Dy", "2c", "1/3", "2/3", 0.25], ["Dy", "4f", "1/3", "2/3", 0.0318], ["Ni", "2a", 0, 0, 0], ["Ni", "12k", 0.1654, 0.3308, 0.6492], ["B", "2b", 0, 0, 0.25], ["B", "2d", "1/3", "2/3", 0.75]], "relaxed_in": "r²SCAN", "starting_structure": "a measured one from the Crystallography Open Database"}, "values": {"filled_shells": {"Dy 5d": {"electrons_per_atom": 2.4, "centre_eV": -2.82, "lower_mark_eV": -5.7, "upper_mark_eV": -0.7}, "Ni 3d": {"electrons_per_atom": 8.8, "centre_eV": -2.43, "lower_mark_eV": -4.1, "upper_mark_eV": -1.2}, "B 2p": {"electrons_per_atom": 2.7, "centre_eV": -4.48, "lower_mark_eV": -6.6, "upper_mark_eV": -1.4}}, "states_at_the_fermi_level_per_eV_per_atom": 0.47, "mean_states_per_eV_per_atom_in_ranges_from_the_fermi_level": {"−1.5 to 0 eV": 0.71, "−0.3 to 0 eV": 0.33, "0 to 0.3 eV": 0.55, "0 to 1.5 eV": 0.64}, "shares_at_the_fermi_level_percent": {"Ni 3d": 51, "Dy 5d": 23, "B 2p": 10, "the rest": 15}, "states_at_the_fermi_level_per_eV_per_atom_of_its_element": {"Dy 5d": 0.43, "Ni 3d": 0.41, "B 2p": 0.29}}, "ground_state": {"method": "r²SCAN", "program": "our DFT code", "energy_above_hull_meV_per_atom": 0, "magnetic_order_without_4f_moments": "none"}, "notes_on_the_results": {"notes": ["Within 1.5 eV of the Fermi level the density of states, per eV and atom and averaged over about 0.1 eV, is highest (1.96) at the lower end of that range. Within 1.5 eV of the Fermi level it is lowest (0.29) at −0.30 eV."]}, "run_times": {"this_property": ["Our DFT code, r²SCAN single point with density of states (24 atoms, 192 k-points, 1,125-point k-mesh for the density of states): 56 s on 16 vCPUs (AMD EPYC)."]}}